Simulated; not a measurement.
{"formula": "CaAgSeF", "space_group": "P4/nmm", "property": "Seebeck coefficient against doping and temperature", "of": {"carriers": "holes"}, "method": {"name": "Boltzmann equation at a constant relaxation time, on r²SCAN's bands with spin–orbit coupling", "program": "The DFT code and BoltzTraP2 26.3.1", "known_error": "In our only tests with gaps over 1 eV in r²SCAN, on three oxides and TiCoSb, whose gaps reach 2.2 eV, it fell short of all 14 measured coefficients, typically by a third. Our checks add no k-points between the lines that a note describes, so a value can occasionally be off by several times what they show, above all where many bands cross near an edge, as in a supercell."}, "notes": ["Each mass is that of one parabolic band with as many holes and the same conductivity or Seebeck coefficient.", "While one sign of carrier conducts, the coefficient depends on how the relaxation time changes with energy, and not on its length. The second set of values has scattering in proportion to the density of states, which in doped crystals missed measurements by more, nearly always falling short, and sometimes had the wrong sign.", "Doping only moves the Fermi level in the static crystal's bands, which is crude at 10²¹ per cm³. Phonon drag and polarons are left out, and whether the crystal can be so doped or so heated isn't calculated.", "The remaining notes are on the crystal's structure and ground state.", "r²SCAN puts Cu's and Ag's filled d levels too high, so such a compound's gap is typically 0.6 to 1.1 eV too narrow, and can close."], "caution": "Some of these results are doubtful; see the notes after them.", "values": {"net_doping_per_cm3": [1e+18, 1e+19, 1e+20, 1e+21], "seebeck_coefficient_microvolt_per_K": {"300 K": [573, 377, 199, 84], "600 K": [698, 500, 307, 137], "900 K": [752, 554, 358, 170]}, "seebeck_coefficient_with_scattering_by_density_of_states_microvolt_per_K": {"300 K": [502, 306, 125, 53], "600 K": [617, 420, 231, 97], "900 K": [680, 490, 296, 131]}, "seebeck_coefficient_by_axis_microvolt_per_K": {"a": {"300 K": [573, 377, 199, 84], "600 K": [697, 500, 307, 137], "900 K": [752, 554, 357, 170]}, "c": {"300 K": [498, 307, 193, 154], "600 K": [803, 607, 425, 257], "900 K": [864, 699, 502, 301]}}, "conductivity_over_relaxation_time_1e18_per_ohm_m_s": {"300 K": [0.026, 0.26, 2.4, 22], "600 K": [0.023, 0.23, 2.2, 21], "900 K": [0.021, 0.21, 2.1, 20]}, "conductivity_over_relaxation_time_by_axis_1e18_per_ohm_m_s": {"a": {"300 K": [0.039, 0.39, 3.6, 32], "600 K": [0.034, 0.34, 3.3, 31], "900 K": [0.031, 0.31, 3.1, 30]}, "c": {"300 K": [0.00013, 0.0012, 0.0077, 0.11], "600 K": [0.00013, 0.0013, 0.013, 0.19], "900 K": [0.00022, 0.0022, 0.023, 0.3]}}, "undoped_seebeck_coefficient_microvolt_per_K": {"900 K": -440}, "undoped_seebeck_coefficient_with_scattering_by_density_of_states_microvolt_per_K": {"900 K": -818}, "undoped_seebeck_coefficient_by_axis_microvolt_per_K": {"a": {"900 K": -328}, "c": {"900 K": -895}}, "undoped_conductivity_over_relaxation_time_1e18_per_ohm_m_s": {"900 K": 0.00073}, "undoped_conductivity_over_relaxation_time_by_axis_1e18_per_ohm_m_s": {"a": {"900 K": 0.00088}, "c": {"900 K": 0.00044}}, "undoped_carriers_of_each_sign_per_cm3": {"900 K": 7900000000000000.0}, "fermi_level_below_the_valence_band_top_eV": {"300 K": [-0.11, -0.05, 0.02, 0.15], "600 K": [-0.28, -0.16, -0.04, 0.13], "900 K": [-0.48, -0.3, -0.12, 0.1]}, "conductivity_mass_in_electron_masses": {"300 K": [1.1, 1.1, 1.2, 1.3], "600 K": [1.2, 1.2, 1.3, 1.3], "900 K": [1.3, 1.3, 1.3, 1.4]}, "seebeck_mass_in_electron_masses": {"300 K": [1.9, 1.9, 2.1, 3.0], "600 K": [2.4, 2.4, 2.5, 2.7], "900 K": [2.5, 2.5, 2.5, 2.5]}, "highest_power_factor_over_relaxation_time_1e10_W_per_m_K2_s": {"300 K": 16, "600 K": 39, "900 K": 58}, "doping_at_that_power_factor_per_cm3": {"300 K": 8e+20, "600 K": 9e+20, "900 K": 1e+21}, "seebeck_coefficient_at_that_power_factor_microvolt_per_K": {"300 K": 95, "600 K": 142, "900 K": 170}, "with_a_coefficient_of_at_least_100_microvolt_per_K": {"highest_power_factor_over_relaxation_time_1e10_W_per_m_K2_s": {"300 K": 15}, "doping_at_that_power_factor_per_cm3": {"300 K": 7e+20}, "seebeck_coefficient_at_that_power_factor_microvolt_per_K": {"300 K": 100}}, "gap_of_these_bands_eV": 1.48}, "structure": {"origin_choice": 2, "cell": {"a": 3.991, "c": 9.229}, "sites": [["Ag", "2a", 0.75, 0.25, 0], ["Ca", "2c", 0.25, 0.25, 0.3624], ["Se", "2c", 0.25, 0.25, 0.7899], ["F", "2b", 0.75, 0.25, 0.5]], "relaxed_in": "r²SCAN", "starting_structure": "a calculated one, made by putting other elements into a structure from the Materials Project or the Crystallography Open Database and relaxing it with the learned potential PET-OMat"}, "ground_state": {"method": "r²SCAN", "program": "dft", "energy_above_hull_meV_per_atom": 21, "magnetic_order": "none"}, "notes_on_the_results": {"notes": ["The bands have a gap of 1.48 eV, against a gap of 1.57 eV without spin–orbit coupling.", "Within 0.3 eV of their top, the valence bands have maxima at Γ (one valley) and at Γ (one valley, 0.15 eV lower).", "The sums count the calculated bands' states within 1.2 eV of the band edges, with BoltzTraP2's limit on the Fermi function's argument (fd._FD_XMAX) set to 60. For the second set, our script finds the mean squared velocity at each energy in bins of 0.005 meV, on up to eight randomly shifted k-meshes.", "BoltzTraP2 interpolated the bands from 632 k-points that symmetry leaves distinct, and misses further points near the edges by about 1 meV. The crystal's lattice planes lie up to 9.2 Å apart, so each k-point near a band edge was put on a line of 16 across the zone, at right angles to those planes. As a check, the sums were repeated with lines of half as many, and with a Fourier series that is smoother from one line to the next, each time with other random shifts. That changes the given tables of Seebeck coefficients and conductivities by 1% or less, with a coefficient's size taken as at least 86 μV/K and at most 500.", "The undoped values hang on the gap, and the coefficient above all on the assumption that electrons and holes have the same relaxation time. At 900 K they hold only for a perfect crystal, since a real one's defects can outnumber so few carriers. At 300 and 600 K so few carriers cross the gap that they aren't given.", "The values without an axis are for grains of all orientations side by side. It can conduct under 5% as well along c as it does at best, so the coefficient there is of little use, and a few carriers of the other sign can set it.", "The highest power factor is sought among the dopings of 10¹⁷ to 10²¹ per cm³ that give the coefficient the carriers' own sign, and leave the Fermi level within 0.5 eV of the gap. At 900 K it is still rising at one of those limits. At 300 K its coefficient is under 100 μV/K in size, so the carriers' own conduction of heat would leave a poor thermoelectric."]}, "run_times": {"this_property": ["r²SCAN+SOC single point with band energies, 3 runs (8 atoms, 64 k-points): from 12 s (bands at 40 k-points) to 17 s (bands at 107 k-points) on 16 vCPUs, summing to 43 s.", "r²SCAN+SOC single point with band energies, 2 runs (8 atoms, 64 k-points, bands at 214 k-points): 2.0 to 2.1 min each on 4 vCPUs (Intel Xeon).", "BoltzTraP2, band interpolation and Boltzmann transport, 3 runs (8 atoms, 5 bands): from 8 s (340 irreducible k-points) to 12 s (632 irreducible k-points) on 4 vCPUs (AMD EPYC), summing to 29 s.", "BoltzTraP2, band interpolation and search for valleys (8 atoms, 5 bands, 210 irreducible k-points): 3 s on 4 vCPUs (AMD EPYC).", "Together these used 30 vCPU-minutes."]}}